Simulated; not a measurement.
{"formula": "CoNi6Cu", "space_group": "P4/mmm", "property": "band gap", "method": {"name": "HSE06, without phonons or spin–orbit coupling", "program": "dft", "known_error": "In our tests HSE06 closed several narrow gaps, of up to 0.3 eV, and an optical one of 0.75 eV. A zero can also be false where the real crystal has a lower symmetry."}, "notes": ["The remaining notes are on the crystal's structure and ground state.", "r²SCAN puts the magnetic metals Cr, Fe and Co too low in energy beside many of their compounds, so one that has been made can seem unstable, most of all where that element is among its competing phases.", "r²SCAN can give a metal moments that are too large, or that the real one lacks, and can choose the wrong order."], "values": {"band_gap_eV": 0.0}, "structure": {"cell": {"a": 3.491, "c": 6.98}, "sites": [["Co", "1a", 0, 0, 0], ["Ni", "1c", 0.5, 0.5, 0], ["Ni", "1d", 0.5, 0.5, 0.5], ["Ni", "4i", 0, 0.5, 0.2463], ["Cu", "1b", 0, 0, 0.5]], "relaxed_in": "r²SCAN", "starting_structure": "a calculated one from the Alexandria database"}, "ground_state": {"method": "r²SCAN", "program": "dft", "energy_above_hull_meV_per_atom": 25, "band_gap_eV": 0.0, "magnetic_order": "ferromagnetic"}, "notes_on_the_results": {"notes": ["Neither spin has a gap at the Fermi level in HSE06."]}, "run_times": {"this_property": ["HSE06 single point with band energies (8 atoms, 216 k-points, bands at 10 k-points, spin-polarised): 59 s on 16 vCPUs (AMD EPYC).", "HSE06 single point (8 atoms, 216 k-points, spin-polarised): 46 s on 16 vCPUs (AMD EPYC).", "Together these used 28 vCPU-minutes."]}}